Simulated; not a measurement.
{"formula": "Li3Ni2PdO6", "space_group": "C2/m", "property": "altermagnetism and spin splitting", "method": {"name": "r²SCAN+U (U = 2.4 eV on Ni)", "program": "dft", "known_error": "Its classing of a given order agreed with a second analysis for all 137 antiferromagnets in our tests, so it is as sure as the calculated order and structure."}, "notes": ["These values belong to the calculated collinear order, which may well not be the real one, and another order would have others.", "In the calculated order, spins are opposed in all of the Ni–Ni pairs at 2.93 Å and in none at 2.95 Å. The real crystal's pattern can be another.", "The remaining notes are on the crystal's structure and ground state.", "r²SCAN+U can choose the wrong magnetic order, or give one to a crystal that really has none."], "caution": "The crystal's structure or ground state is in some doubt; see the notes after the results.", "values": {"is_altermagnet": false, "largest_spin_moment_within_a_sphere_μB": 1.46}, "structure": {"cell": {"a": 5.133, "b": 8.747, "c": 5.078, "beta": 110.4}, "sites": [["Li", "2a", 0, 0, 0], ["Li", "4g", 0, 0.3303, 0], ["Ni", "4h", 0, 0.1687, 0.5], ["Pd", "2d", 0, 0.5, 0.5], ["O", "4i", 0.2438, 0, 0.7201], ["O", "8j", 0.2371, 0.3337, 0.7355]], "relaxed_in": "r²SCAN+U (U = 2.4 eV on Ni)", "starting_structure": "a calculated one from the Alexandria database"}, "ground_state": {"method": "r²SCAN+U", "program": "dft", "energy_above_hull_meV_per_atom": 14, "magnetic_order": "antiferromagnetic", "kind_of_order_is_decided_in_this_method": false}, "notes_on_the_results": {"notes": ["It isn't an altermagnet, since a translation takes one spin's atoms to the other's, which makes the two spins' bands the same at every k-point. None of the orders that were searched is one.", "The remaining notes are on the crystal's structure and ground state.", "The magnetic order is undecided, since the lowest states are too close to rank with confidence.", "The ground state's Fermi level lies about 0.4 eV below a gap of about 1.4 eV, with 2 holes between them for every 24 atoms.", "The crystal comes out as a metal with its U, which suits insulators: a U favours moments, and an order of charges or orbitals that would open a gap can be missed."]}}